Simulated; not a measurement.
{"material": "amorphous Si₀.₉Hf₀.₁O₂ on InGaP₂", "family": "amorphous insulators on silicon, germanium and other cubic channels", "design": {"channel": "InGaP2", "host": "Si", "guest": "Hf", "share": 0.1, "nitrogen": 0}, "what": "one periodic stack of amorphous Si₀.₉Hf₀.₁O₂ and InGaP₂(001), with two interfaces", "formula": "Ga24Hf5In24O108P40Si43", "method": "A stack is periodic, with two abrupt interfaces on InGaP₂(001), and has no native oxide, interlayer, hydrogen or fixed charge. Both of the channel's faces end in Ga and In. The insulator has just enough extra anions to take the electrons of the faces' cut bonds. The channel is an unstrained, ordered cell of eight atoms, and not a random alloy. The insulator was melted and quenched between the faces by the learned potential PET-MAD, with every mass set to 25 u, under restraints that keep the channel whole, its back bonds free of anions, the anions apart and the film unpolarised. Then r²SCAN relaxed it for up to about eight steps at one k-point, with the channel's inner planes held, and lined up the two sides by the potentials at their atoms. The insulator's edges are medians over 6 cells of the glass alone, which PET-MAD quenched and r²SCAN relaxed. They are from PBE0 with 1/ε∞ of exact exchange, in one snapshot of PET-MAD's zero-point and 300 K vibrations. The channel's edges are HSE06's at r²SCAN's lattice, with the valence edge raised as spin–orbit coupling raises r²SCAN's. The code is our DFT code, but for the channel's lattice and spin–orbit shift and the glass's ε∞, which are VASP's.", "check_against_measurements": {"summary": "This method failed its check, against internal photoemission from one group on 12 channels and photoemission from seven groups on silicon. Between channels, a change in the insulator's conduction edge over the channel's valence edge was 0.68 eV off (root mean square), where 0.5 was allowed and predicting no change gives 0.70. A change of insulator was 0.69 eV off for electrons, against 0.64, and 0.87 for holes, against 0.92. Without silica, both were about twice as far off as predicting no change. Against internal photoemission, the conduction edges of insulators other than silica lay 0.5 eV too low on silicon, on average, and 0.5 eV too high on germanium. Barriers for holes were 0.7 eV too high on average, and Al₂O₃'s and HfO₂'s on silicon 0.9 to 2.3 eV too high. Nine of the alloy channels weren't compared, SiGe among them. The channel's gap, which the barrier for electrons subtracts, is unchecked, as are the density, the permittivity and the bonds.", "properties": {}}, "caveats": ["The potential feels no long-range field, and it sets where the ions near the interface end up, and so the interface's dipole. Melting eight pairs again in r²SCAN moved their mean barriers by up to 0.7 eV, and the standard errors leave that out.", "A stack has a gap if r²SCAN gives it over 0.3 eV at its one k-point. The others are averaged in, and the mean is unsound if they are the majority.", "By our own rule, a cell is partly crystallised if its cations' strongest Bragg peak is over half a perfect crystal's. Glassy ones have 0.15 to 0.4 of it, and some lie between.", "The hybrid's gaps of these glasses can miss those of real films by about 2 eV either way. Silica's is 9.9 eV against a measured 8.9 (Afanas'ev and Stesmans, 2000)."], "this_stack": {"electron_barrier_ev": 3.778, "hole_barrier_ev": 3.613, "r2scan_gap_at_one_k_point_ev": 1.954}, "mean_of_all_stacks": {"electron_barrier_ev": 3.768, "hole_barrier_ev": 3.623, "percent_with_a_gap": 100.0}, "partly_crystallised": false, "strongest_bragg_peak_of_the_cations": 0.145, "mean_atom_of_the_channel_faces": {"bonds_to_insulator_anions": 2.0, "bonds_to_insulator_cations": 0.188, "bonds_along_the_face": 0.0, "share_with_under_four_bonds": 0.062}, "largest_force_left_ev_angstrom": 0.055, "quench_ps": 13.8, "structure_from_learned_potential": {"lattice_angstrom": [[11.355, 0.0, 0.0], [0.0, 11.355, 0.0], [0.0, 0.0, 32.993]], "sites_fractional": [["Ga", 0.9967, 0.966, 0.4297], ["In", 0.2734, 0.2642, 0.4206], ["Ga", 0.9982, 0.5051, 0.4238], ["In", 0.2389, 0.7565, 0.4284], ["Ga", 0.551, 0.9964, 0.4404], ["In", 0.7536, 0.2446, 0.4347], ["Ga", 0.5443, 0.5372, 0.4204], ["In", 0.7706, 0.7585, 0.4287], ["P", 0.1153, 0.3732, 0.3851], ["P", 0.407, 0.1143, 0.3918], ["P", 0.116, 0.8732, 0.3809], ["P", 0.3864, 0.635, 0.389], ["P", 0.6203, 0.3695, 0.3882], ["P", 0.8939, 0.1265, 0.3911], ["P", 0.6268, 0.8805, 0.3873], ["P", 0.8936, 0.6336, 0.3823], ["Ga", 0.9985, 0.2477, 0.3441], ["In", 0.2591, 0.0062, 0.3451], ["Ga", 0.0031, 0.7514, 0.3403], ["In", 0.2529, 0.505, 0.3442], ["Ga", 0.5027, 0.2486, 0.345], ["In", 0.7577, 0.0089, 0.3451], ["Ga", 0.5035, 0.7586, 0.345], ["In", 0.7535, 0.5007, 0.3447], ["P", 0.1144, 0.125, 0.3011], ["P", 0.3856, 0.375, 0.3011], ["P", 0.1144, 0.625, 0.3011], ["P", 0.3856, 0.875, 0.3011], ["P", 0.6144, 0.125, 0.3011], ["P", 0.8856, 0.375, 0.3011], ["P", 0.6144, 0.625, 0.3011], ["P", 0.8856, 0.875, 0.3011], ["Ga", 0.0, 0.0, 0.2581], ["In", 0.25, 0.25, 0.2581], ["Ga", 0.0, 0.5, 0.2581], ["In", 0.25, 0.75, 0.2581], ["Ga", 0.5, 0.0, 0.2581], ["In", 0.75, 0.25, 0.2581], ["Ga", 0.5, 0.5, 0.2581], ["In", 0.75, 0.75, 0.2581], ["P", 0.1144, 0.375, 0.2151], ["P", 0.3856, 0.125, 0.2151], ["P", 0.1144, 0.875, 0.2151], ["P", 0.3856, 0.625, 0.2151], ["P", 0.6144, 0.375, 0.2151], ["P", 0.8856, 0.125, 0.2151], ["P", 0.6144, 0.875, 0.2151], ["P", 0.8856, 0.625, 0.2151], ["Ga", 0.0, 0.25, 0.1721], ["In", 0.25, 0.0, 0.1721], ["Ga", 0.0, 0.75, 0.1721], ["In", 0.25, 0.5, 0.1721], ["Ga", 0.5, 0.25, 0.1721], ["In", 0.75, 0.0, 0.1721], ["Ga", 0.5, 0.75, 0.1721], ["In", 0.75, 0.5, 0.1721], ["P", 0.1144, 0.125, 0.1291], ["P", 0.3856, 0.375, 0.1291], ["P", 0.1144, 0.625, 0.1291], ["P", 0.3856, 0.875, 0.1291], ["P", 0.6144, 0.125, 0.1291], ["P", 0.8856, 0.375, 0.1291], ["P", 0.6144, 0.625, 0.1291], ["P", 0.8856, 0.875, 0.1291], ["Ga", 0.9984, 0.0042, 0.0857], ["In", 0.2504, 0.2472, 0.086], ["Ga", 0.0001, 0.4957, 0.0871], ["In", 0.2492, 0.7557, 0.0856], ["Ga", 0.4996, 0.9947, 0.086], ["In", 0.7531, 0.2484, 0.0878], ["Ga", 0.5026, 0.5004, 0.0863], ["In", 0.7453, 0.7537, 0.0865], ["P", 0.1106, 0.3669, 0.0427], ["P", 0.3844, 0.1175, 0.044], ["P", 0.1219, 0.8921, 0.0436], ["P", 0.38, 0.6217, 0.0425], ["P", 0.6339, 0.3864, 0.0467], ["P", 0.8794, 0.1275, 0.0411], ["P", 0.6089, 0.8694, 0.0393], ["P", 0.8799, 0.6197, 0.0486], ["Ga", 0.9786, 0.265, 0.9974], ["In", 0.2537, 0.0077, 0.9932], ["Ga", 0.0065, 0.7473, 0.0139], ["In", 0.2286, 0.5095, 0.0021], ["Ga", 0.5038, 0.2591, 0.0144], ["In", 0.7321, 0.0164, 0.9993], ["Ga", 0.5221, 0.7077, 0.9993], ["In", 0.7737, 0.4983, 0.9937], ["O", 0.0957, 0.2793, 0.8976], ["Si", 0.3057, 0.1378, 0.558], ["O", 0.7146, 0.5911, 0.7236], ["O", 0.1601, 0.8914, 0.7185], ["Si", 0.4041, 0.7175, 0.7809], ["Hf", 0.0701, 0.4348, 0.7422], ["O", 0.3921, 0.3526, 0.46], ["O", 0.2967, 0.7345, 0.6754], ["O", 0.1961, 0.4871, 0.9389], ["O", 0.7528, 0.3068, 0.4924], ["O", 0.1563, 0.5097, 0.7866], ["Si", 0.2912, 0.5379, 0.9059], ["O", 0.9215, 0.0982, 0.7504], ["O", 0.4625, 0.9073, 0.6413], ["O", 0.7034, 0.6629, 0.8012], ["Si", 0.5502, 0.867, 0.5226], ["O", 0.9011, 0.8408, 0.9832], ["Si", 0.5042, 0.451, 0.9551], ["Si", 0.3365, 0.3128, 0.5023], ["Si", 0.4351, 0.1938, 0.6339], ["O", 0.146, 0.7835, 0.4802], ["Hf", 0.7795, 0.5862, 0.847], ["O", 0.1112, 0.0509, 0.8905], ["O", 0.0016, 0.1688, 0.9525], ["Si", 0.6552, 0.2418, 0.5903], ["O", 0.5083, 0.1166, 0.6656], ["Si", 0.6635, 0.688, 0.7553], ["O", 0.9382, 0.436, 0.5182], ["O", 0.3041, 0.8558, 0.9649], ["O", 0.6327, 0.2204, 0.8292], ["Si", 0.6119, 0.7322, 0.9163], ["Si", 0.2126, 0.7596, 0.7133], ["O", 0.0909, 0.4261, 0.5747], ["O", 0.503, 0.5327, 0.5212], ["O", 0.3278, 0.0264, 0.6956], ["O", 0.1354, 0.0375, 0.4516], ["Si", 0.7291, 0.9346, 0.8974], ["Si", 0.0463, 0.1471, 0.767], ["O", 0.2456, 0.4972, 0.8622], ["O", 0.0447, 0.8797, 0.8459], ["O", 0.4256, 0.8317, 0.8097], ["O", 0.3786, 0.8833, 0.888], ["O", 0.6367, 0.6403, 0.4436], ["O", 0.7232, 0.0016, 0.9395], ["Si", 0.1212, 0.9999, 0.8445], ["O", 0.9194, 0.4784, 0.7145], ["O", 0.7126, 0.8165, 0.7406], ["O", 0.6289, 0.1784, 0.5476], ["O", 0.5656, 0.1597, 0.9016], ["Si", 0.3884, 0.9327, 0.8416], ["O", 0.8798, 0.8845, 0.4535], ["Si", 0.7759, 0.0987, 0.6615], ["O", 0.1453, 0.1145, 0.7333], ["O", 0.2037, 0.2208, 0.5753], ["O", 0.6907, 0.7598, 0.9576], ["O", 0.3324, 0.2684, 0.6534], ["O", 0.4191, 0.3786, 0.9862], ["O", 0.4227, 0.4975, 0.9184], ["Si", 0.5986, 0.1094, 0.8566], ["Si", 0.8179, 0.5544, 0.6919], ["O", 0.9269, 0.6742, 0.8349], ["O", 0.7353, 0.5393, 0.5092], ["O", 0.8315, 0.0906, 0.5353], ["Si", 0.3534, 0.7973, 0.9249], ["Si", 0.0925, 0.2956, 0.5933], ["O", 0.398, 0.2142, 0.5316], ["Si", 0.145, 0.6493, 0.4964], ["O", 0.8622, 0.2478, 0.8477], ["O", 0.3062, 0.4194, 0.5322], ["O", 0.4835, 0.7393, 0.9411], ["O", 0.6058, 0.3645, 0.9389], ["O", 0.7381, 0.4303, 0.8279], ["O", 0.0402, 0.2881, 0.7699], ["O", 0.1643, 0.6959, 0.8314], ["O", 0.2515, 0.0402, 0.5274], ["O", 0.4596, 0.8916, 0.5596], ["O", 0.0383, 0.1162, 0.517], ["Si", 0.957, 0.104, 0.5566], ["Si", 0.1878, 0.0194, 0.7005], ["Si", 0.6696, 0.9413, 0.7238], ["O", 0.7693, 0.195, 0.6977], ["Si", 0.0113, 0.9868, 0.6359], ["O", 0.2691, 0.8419, 0.602], ["O", 0.2874, 0.6243, 0.5015], ["O", 0.9725, 0.2254, 0.5825], ["O", 0.7009, 0.0483, 0.7546], ["Hf", 0.2533, 0.6621, 0.6227], ["O", 0.2887, 0.6801, 0.9096], ["O", 0.0875, 0.6318, 0.9859], ["O", 0.1337, 0.0367, 0.6551], ["O", 0.2867, 0.733, 0.7536], ["O", 0.837, 0.836, 0.9034], ["O", 0.8645, 0.6312, 0.9503], ["O", 0.0708, 0.0894, 0.8109], ["Si", 0.4565, 0.9899, 0.6814], ["Si", 0.7588, 0.4949, 0.6029], ["O", 0.232, 0.1392, 0.952], ["O", 0.486, 0.0369, 0.8402], ["O", 0.7571, 0.4935, 0.6519], ["O", 0.5271, 0.9353, 0.7186], ["O", 0.6589, 0.5788, 0.5819], ["O", 0.357, 0.6164, 0.5765], ["O", 0.2582, 0.981, 0.8318], ["O", 0.4878, 0.9017, 0.4797], ["Si", 0.7923, 0.1552, 0.7444], ["O", 0.9226, 0.3999, 0.9687], ["Si", 0.3653, 0.5507, 0.5344], ["O", 0.6603, 0.0979, 0.4695], ["O", 0.3735, 0.0809, 0.5989], ["O", 0.0656, 0.6234, 0.5365], ["Si", 0.6259, 0.5974, 0.534], ["O", 0.1133, 0.312, 0.641], ["O", 0.0889, 0.6856, 0.7057], ["O", 0.3683, 0.6057, 0.8092], ["O", 0.6079, 0.1705, 0.9814], ["O", 0.0501, 0.6956, 0.8999], ["O", 0.7767, 0.2695, 0.772], ["O", 0.08, 0.6594, 0.6268], ["O", 0.6042, 0.7359, 0.5254], ["O", 0.5233, 0.2722, 0.6078], ["O", 0.5824, 0.5587, 0.977], ["O", 0.718, 0.0268, 0.8605], ["Hf", 0.0199, 0.5568, 0.932], ["O", 0.6151, 0.8489, 0.8889], ["Si", 0.0091, 0.7176, 0.6641], ["Si", 0.0424, 0.7382, 0.8523], ["O", 0.7202, 0.9758, 0.679], ["O", 0.1997, 0.3879, 0.7078], ["Si", 0.993, 0.5108, 0.5551], ["O", 0.8874, 0.539, 0.5866], ["O", 0.994, 0.8559, 0.6531], ["O", 0.1084, 0.5676, 0.4577], ["Si", 0.1206, 0.1592, 0.9228], ["Si", 0.2318, 0.3718, 0.6607], ["O", 0.8621, 0.4425, 0.4452], ["Si", 0.7542, 0.2922, 0.8197], ["Si", 0.2322, 0.5751, 0.8204], ["O", 0.731, 0.361, 0.5873], ["O", 0.8786, 0.6725, 0.6735], ["Si", 0.6429, 0.2239, 0.9362], ["O", 0.271, 0.4932, 0.6413], ["O", 0.0009, 0.9979, 0.5864], ["O", 0.6607, 0.9528, 0.5298], ["Si", 0.6977, 0.0858, 0.519], ["O", 0.2178, 0.2327, 0.4848], ["O", 0.6595, 0.622, 0.8917], ["O", 0.7175, 0.1479, 0.6204], ["Hf", 0.919, 0.301, 0.9005], ["Si", 0.3865, 0.9136, 0.6001], ["O", 0.5199, 0.69, 0.7544], ["Si", 0.1594, 0.0981, 0.4942], ["O", 0.912, 0.0735, 0.6531], ["Si", 0.8175, 0.4323, 0.4923], ["Si", 0.8336, 0.7713, 0.948], ["O", 0.9144, 0.4746, 0.8898], ["O", 0.7804, 0.2327, 0.9292]]}, "structure_after_r2scan": {"lattice_angstrom": [[11.355, 0.0, 0.0], [0.0, 11.355, 0.0], [0.0, 0.0, 32.993]], "sites_fractional": [["Ga", 0.9908, 0.9706, 0.4283], ["In", 0.2723, 0.261, 0.4226], ["Ga", 0.9942, 0.5073, 0.4229], ["In", 0.2262, 0.751, 0.4301], ["Ga", 0.546, 0.9945, 0.4403], ["In", 0.745, 0.2441, 0.4346], ["Ga", 0.54, 0.5381, 0.4204], ["In", 0.7687, 0.7582, 0.4288], ["P", 0.1152, 0.3722, 0.3868], ["P", 0.4047, 0.1127, 0.3921], ["P", 0.1121, 0.8709, 0.3814], ["P", 0.3813, 0.6369, 0.3898], ["P", 0.6145, 0.3691, 0.3881], ["P", 0.8902, 0.1297, 0.3913], ["P", 0.6234, 0.8791, 0.3873], ["P", 0.8895, 0.6335, 0.3812], ["Ga", 0.9987, 0.2481, 0.3443], ["In", 0.2569, 0.0036, 0.3458], ["Ga", 0.0015, 0.7504, 0.34], ["In", 0.2521, 0.5037, 0.3449], ["Ga", 0.4996, 0.2468, 0.3448], ["In", 0.7561, 0.0075, 0.3455], ["Ga", 0.5012, 0.7567, 0.3452], ["In", 0.7501, 0.4981, 0.3448], ["P", 0.1144, 0.125, 0.3011], ["P", 0.3856, 0.375, 0.3011], ["P", 0.1144, 0.625, 0.3011], ["P", 0.3856, 0.875, 0.3011], ["P", 0.6144, 0.125, 0.3011], ["P", 0.8856, 0.375, 0.3011], ["P", 0.6144, 0.625, 0.3011], ["P", 0.8856, 0.875, 0.3011], ["Ga", 0.0, 0.0, 0.2581], ["In", 0.25, 0.25, 0.2581], ["Ga", 0.0, 0.5, 0.2581], ["In", 0.25, 0.75, 0.2581], ["Ga", 0.5, 0.0, 0.2581], ["In", 0.75, 0.25, 0.2581], ["Ga", 0.5, 0.5, 0.2581], ["In", 0.75, 0.75, 0.2581], ["P", 0.1144, 0.375, 0.2151], ["P", 0.3856, 0.125, 0.2151], ["P", 0.1144, 0.875, 0.2151], ["P", 0.3856, 0.625, 0.2151], ["P", 0.6144, 0.375, 0.2151], ["P", 0.8856, 0.125, 0.2151], ["P", 0.6144, 0.875, 0.2151], ["P", 0.8856, 0.625, 0.2151], ["Ga", 0.0, 0.25, 0.1721], ["In", 0.25, 0.0, 0.1721], ["Ga", 0.0, 0.75, 0.1721], ["In", 0.25, 0.5, 0.1721], ["Ga", 0.5, 0.25, 0.1721], ["In", 0.75, 0.0, 0.1721], ["Ga", 0.5, 0.75, 0.1721], ["In", 0.75, 0.5, 0.1721], ["P", 0.1144, 0.125, 0.1291], ["P", 0.3856, 0.375, 0.1291], ["P", 0.1144, 0.625, 0.1291], ["P", 0.3856, 0.875, 0.1291], ["P", 0.6144, 0.125, 0.1291], ["P", 0.8856, 0.375, 0.1291], ["P", 0.6144, 0.625, 0.1291], ["P", 0.8856, 0.875, 0.1291], ["Ga", 0.9977, 0.0044, 0.0855], ["In", 0.2487, 0.2486, 0.0857], ["Ga", 0.9988, 0.4962, 0.0868], ["In", 0.2482, 0.7569, 0.0851], ["Ga", 0.4987, 0.9951, 0.0856], ["In", 0.7528, 0.2482, 0.0874], ["Ga", 0.5013, 0.5011, 0.086], ["In", 0.7438, 0.7549, 0.0862], ["P", 0.1066, 0.3663, 0.0419], ["P", 0.3819, 0.1178, 0.0435], ["P", 0.1194, 0.8922, 0.0425], ["P", 0.378, 0.6217, 0.0418], ["P", 0.632, 0.386, 0.0461], ["P", 0.8783, 0.1268, 0.0401], ["P", 0.6062, 0.8695, 0.0384], ["P", 0.8768, 0.6188, 0.0481], ["Ga", 0.9747, 0.2648, 0.9957], ["In", 0.2501, 0.0106, 0.9921], ["Ga", 0.002, 0.7474, 0.0128], ["In", 0.2243, 0.5101, 0.0018], ["Ga", 0.5007, 0.2595, 0.0136], ["In", 0.7301, 0.0162, 0.998], ["Ga", 0.52, 0.7071, 0.9983], ["In", 0.7694, 0.4979, 0.9931], ["O", 0.0892, 0.2806, 0.8959], ["Si", 0.2948, 0.1245, 0.5596], ["O", 0.7062, 0.5866, 0.7228], ["O", 0.1439, 0.885, 0.7173], ["Si", 0.3953, 0.7136, 0.7803], ["Hf", 0.062, 0.4312, 0.7426], ["O", 0.3951, 0.339, 0.4627], ["O", 0.2877, 0.7303, 0.6756], ["O", 0.1893, 0.4833, 0.9389], ["O", 0.7423, 0.3116, 0.4914], ["O", 0.1456, 0.5064, 0.7872], ["Si", 0.2836, 0.5366, 0.9062], ["O", 0.9151, 0.0924, 0.7483], ["O", 0.4605, 0.8981, 0.6415], ["O", 0.694, 0.6561, 0.8008], ["Si", 0.5456, 0.8647, 0.5228], ["O", 0.8957, 0.8397, 0.982], ["Si", 0.4985, 0.4503, 0.9544], ["Si", 0.3399, 0.2975, 0.5049], ["Si", 0.424, 0.1852, 0.6355], ["O", 0.1667, 0.7831, 0.4876], ["Hf", 0.7736, 0.5811, 0.8465], ["O", 0.1063, 0.0522, 0.8889], ["O", 0.9946, 0.1689, 0.9504], ["Si", 0.6424, 0.2341, 0.5906], ["O", 0.4977, 0.1087, 0.6671], ["Si", 0.6538, 0.6812, 0.755], ["O", 0.9339, 0.4305, 0.517], ["O", 0.301, 0.8582, 0.9642], ["O", 0.6247, 0.2175, 0.8282], ["Si", 0.6058, 0.7298, 0.9154], ["Si", 0.202, 0.7551, 0.7132], ["O", 0.0898, 0.4189, 0.5726], ["O", 0.5012, 0.532, 0.5201], ["O", 0.3152, 0.0117, 0.6928], ["O", 0.128, 0.0376, 0.4519], ["Si", 0.7229, 0.9324, 0.8964], ["Si", 0.0392, 0.1416, 0.7656], ["O", 0.2372, 0.4966, 0.8625], ["O", 0.0366, 0.8775, 0.846], ["O", 0.42, 0.8277, 0.8088], ["O", 0.3724, 0.8778, 0.8866], ["O", 0.6357, 0.6392, 0.4424], ["O", 0.7186, 0.001, 0.9381], ["Si", 0.1145, 0.9967, 0.8436], ["O", 0.9114, 0.4734, 0.7146], ["O", 0.7024, 0.81, 0.7407], ["O", 0.6199, 0.1768, 0.5467], ["O", 0.5585, 0.1564, 0.9007], ["Si", 0.3815, 0.9287, 0.8406], ["O", 0.8785, 0.8845, 0.4525], ["Si", 0.7624, 0.0868, 0.6605], ["O", 0.1393, 0.1097, 0.7321], ["O", 0.1985, 0.2136, 0.5772], ["O", 0.6842, 0.7584, 0.9568], ["O", 0.3217, 0.2593, 0.6552], ["O", 0.4144, 0.3783, 0.9859], ["O", 0.416, 0.4982, 0.9181], ["Si", 0.5911, 0.1062, 0.8557], ["Si", 0.8102, 0.5487, 0.6917], ["O", 0.9188, 0.6721, 0.8333], ["O", 0.7346, 0.5429, 0.5089], ["O", 0.8239, 0.0921, 0.5357], ["Si", 0.3475, 0.7956, 0.9246], ["Si", 0.0879, 0.2916, 0.594], ["O", 0.3926, 0.1902, 0.5323], ["Si", 0.1434, 0.6465, 0.4982], ["O", 0.8553, 0.2442, 0.8461], ["O", 0.3215, 0.3999, 0.5376], ["O", 0.4776, 0.737, 0.9402], ["O", 0.5971, 0.3627, 0.937], ["O", 0.7328, 0.4265, 0.8257], ["O", 0.032, 0.2827, 0.7686], ["O", 0.1561, 0.6945, 0.831], ["O", 0.2339, 0.0311, 0.5291], ["O", 0.4545, 0.8896, 0.5597], ["O", 0.0282, 0.1234, 0.5162], ["Si", 0.9503, 0.1042, 0.5564], ["Si", 0.1756, 0.0121, 0.6992], ["Si", 0.6577, 0.9343, 0.7244], ["O", 0.7614, 0.1849, 0.6962], ["Si", 0.0019, 0.9768, 0.6336], ["O", 0.2656, 0.8328, 0.6022], ["O", 0.2756, 0.589, 0.5007], ["O", 0.9667, 0.2223, 0.5841], ["O", 0.6938, 0.0417, 0.7543], ["Hf", 0.2504, 0.6536, 0.6231], ["O", 0.2792, 0.6786, 0.9109], ["O", 0.0824, 0.6315, 0.9848], ["O", 0.1194, 0.0323, 0.6544], ["O", 0.2776, 0.7334, 0.7535], ["O", 0.8302, 0.8332, 0.9024], ["O", 0.858, 0.6294, 0.9499], ["O", 0.0632, 0.0836, 0.8093], ["Si", 0.4474, 0.9802, 0.6817], ["Si", 0.7519, 0.4858, 0.6031], ["O", 0.2251, 0.1419, 0.9509], ["O", 0.4783, 0.0337, 0.8392], ["O", 0.7499, 0.4855, 0.6521], ["O", 0.5147, 0.9295, 0.7203], ["O", 0.6552, 0.5725, 0.5817], ["O", 0.3513, 0.6111, 0.5754], ["O", 0.2509, 0.9758, 0.8306], ["O", 0.4855, 0.8977, 0.4795], ["Si", 0.7849, 0.1479, 0.7431], ["O", 0.9183, 0.3998, 0.9672], ["Si", 0.3641, 0.5369, 0.5351], ["O", 0.6567, 0.096, 0.4692], ["O", 0.3624, 0.0692, 0.6008], ["O", 0.0567, 0.6177, 0.5361], ["Si", 0.6232, 0.5958, 0.534], ["O", 0.1062, 0.3143, 0.6414], ["O", 0.0807, 0.6777, 0.7052], ["O", 0.3585, 0.6017, 0.8082], ["O", 0.6033, 0.1699, 0.9804], ["O", 0.0402, 0.6912, 0.899], ["O", 0.7687, 0.2627, 0.7705], ["O", 0.0774, 0.6441, 0.6267], ["O", 0.6015, 0.7345, 0.5262], ["O", 0.5101, 0.2623, 0.6081], ["O", 0.5775, 0.5573, 0.9762], ["O", 0.7106, 0.0237, 0.8591], ["Hf", 0.0128, 0.5533, 0.9318], ["O", 0.6088, 0.8468, 0.8882], ["Si", 0.004, 0.7068, 0.6627], ["Si", 0.0334, 0.7357, 0.8517], ["O", 0.7037, 0.9668, 0.6788], ["O", 0.1929, 0.3878, 0.7085], ["Si", 0.9879, 0.5028, 0.5546], ["O", 0.8823, 0.5246, 0.5867], ["O", 0.9916, 0.8431, 0.6486], ["O", 0.0961, 0.5943, 0.4542], ["Si", 0.1145, 0.1604, 0.9212], ["Si", 0.2267, 0.368, 0.6618], ["O", 0.8583, 0.4448, 0.4444], ["Si", 0.7466, 0.2879, 0.8181], ["Si", 0.2229, 0.5728, 0.8206], ["O", 0.7191, 0.3527, 0.5883], ["O", 0.8724, 0.6643, 0.6718], ["Si", 0.6359, 0.2226, 0.935], ["O", 0.2732, 0.4862, 0.6418], ["O", 0.9961, 0.9945, 0.5842], ["O", 0.6558, 0.9511, 0.5298], ["Si", 0.6911, 0.0842, 0.5189], ["O", 0.2156, 0.2276, 0.4864], ["O", 0.6542, 0.6196, 0.891], ["O", 0.7024, 0.1365, 0.6197], ["Hf", 0.9119, 0.2994, 0.8987], ["Si", 0.3826, 0.9055, 0.6008], ["O", 0.5101, 0.6827, 0.7536], ["Si", 0.1502, 0.0958, 0.495], ["O", 0.8955, 0.0547, 0.6505], ["Si", 0.8127, 0.4337, 0.4913], ["Si", 0.8273, 0.7694, 0.9472], ["O", 0.9052, 0.4731, 0.8885], ["O", 0.7732, 0.2328, 0.9276]]}, "definitions": "The barrier for holes is the channel's valence edge less the insulator's, and that for electrons is the insulator's conduction edge less the channel's. By our own rule, the glass's valence edge passes over one filled level for every 20 anions, which in oxides usually puts it 0.2 to 0.7 eV under the highest, and with nitrogen can put it further. Its conduction edge passes over up to as many empty levels that are spread over fewer than ten atoms.", "run_times": ["r²SCAN and HSE06 on the channel's crystal in our DFT code (8 atoms): 85 s on 16 vCPUs (Intel Xeon).", "melt, quench and vibrations of the glass with PET-MAD, 6 runs (114 atoms): 2,569 to 2,647 s each on 4 vCPUs (AMD EPYC).", "r²SCAN relaxation of the glass in our DFT code, 6 runs (114 atoms): 123 to 323 s each on 16 vCPUs (AMD EPYC, Intel Xeon).", "levels of the glass in our DFT code, once with HSE06 and twice with dielectric-dependent PBE0, 6 runs (114 atoms): 223 to 369 s each on 16 vCPUs (AMD EPYC, Intel Xeon).", "melt and quench of the insulator on the channel with PET-MAD, 10 runs (244 atoms): 662 to 1,452 s each on 16 vCPUs (AMD EPYC, Intel Xeon).", "r²SCAN relaxation of the stack in our DFT code, 10 runs (244 atoms): 157 to 298 s each on 16 vCPUs (AMD EPYC)."]}